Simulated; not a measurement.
{"material": "Cmcm CaAg(010) on Fddd TiSi₂(001)", "family": "joints between two conductors", "design": {"substrate": "TiSi2", "film": "CaAg", "fit": 1}, "method": "One abrupt interface between two stoichiometric slabs in vacuum, at 0 K, with the film strained to the substrate. Indices are on the axes of each space group's standard setting. Each crystal was relaxed beforehand in r²SCAN+rVV10 in VASP. The learned potential PET-MAD ranked its faces and endings, and with D3 chose the arrangement, and but for magnetic metals and some other magnets set the film's thinning and inner displacements and each slab's far face, which DFT holds as they are. r²SCAN+rVV10 in our DFT code (PAW, 480 eV, dipole correction) relaxed up to 6 Å on each side of the interface, and the same atoms of each slab alone, for up to three pairs of endings. The values are those of the pair with the highest work of separation less the cost of its two cuts, which is the potential's less what the bare slabs gain in DFT.", "check_against_measurements": {"summary": "The works were compared with published values for 30 pairs. The 6 pairs of solid elements, whose values rest on estimated surface energies, were 0.27 J/m² off (root mean square), but the 24 of a metal on a carbide, nitride or boride, mostly measured as liquid drops and then raised by 28% (the median by which the solid metals' calculated surface energies exceed their liquids' measured surface tensions), were 1.3 J/m² too high on average, and their differences hardly beat predicting none (1.15 against 1.26 J/m²). The work functions of 41 faces, nearly all of elements, were 0.31 eV off, and 0.11 eV too low on average. Works between other compounds, and the distance, are unchecked. About a fifth of the library was added after this comparison: most of its magnets, ordered alloys and semimetals, every crystal of over 24 atoms, and those with Pr, Nd or a noble gas.", "properties": {"work of separation": {"bar": "missed, with an error in a change of 1.18 J/m², against a bar of 0.45 and 1.44 for predicting no change", "least_change_taken_as_resolved": "1.45 J/m²"}, "contact potential": {"bar": "missed, with an error in a change of 0.41 eV, against a bar of 0.30 and 0.82 for predicting no change", "least_change_taken_as_resolved": "0.45 eV"}}}, "warnings": ["Nothing tests how far the two crystals would react in time, or whether this interface could be grown. Other faces, endings or oxygen contents can give very different values."], "substrate": {"formula": "TiSi2", "space_group": "Fddd", "lattice_lengths_A": [4.777, 8.226, 8.508], "face": "(001)", "cells_in_the_ending": 1, "outer_planes_before_relaxing": "TiSi₂, TiSi₂ at 2.1 Å", "on_the_relaxed_bare_face": "each element's outermost atom lies at a depth of 0.0 Å for Ti and 0.0 Å for Si", "bare_work_function_eV": 3.67}, "film": {"formula": "CaAg", "space_group": "Cmcm", "lattice_lengths_A": [3.979, 11.276, 4.695], "face": "(010)", "cells_in_the_ending": 1, "outer_planes_before_relaxing": "Ca, Ag at 0.8 Å, Ag at 2.4 Å", "on_the_relaxed_bare_face": "each element's outermost atom lies at a depth of 0.0 Å for Ca and 0.7 Å for Ag", "note": "The lattice lengths are the unstrained crystal's, and the bare levels the strained film's.", "bare_work_function_eV": 2.62}, "fit": "2 cells of CaAg(010) on 2 of TiSi₂(001), with [001] along [100], in 39.3 Å² and 60 atoms; the film is strained by +3.4% and +1.7% in the plane and −2.2% along its normal", "values": {"work_of_separation_J_per_m2": 1.55, "shortest_distance_across_A": 2.67, "contact_potential_eV": -1.05}, "standard_errors": {}, "definitions": {"work_of_separation_J_per_m2": "The energy to part the interface into two relaxed slabs, with the film still strained.", "shortest_distance_across_A": "The shortest distance between an atom of the substrate and one of the film.", "contact_potential_eV": "The film's work function less the substrate's, on the bare faces that join."}, "search": ["the learned potential PET-MAD, with D3's dispersion, relaxed 32 placings, and has a work of separation of 1.75 J/m² for this one", "TiSi₂ ends, before relaxing and in one cell of its face, in TiSi₂, TiSi₂ at 2.1 Å", "CaAg ends, before relaxing and in one cell of its face, in Ca, Ag at 0.8 Å, Ag at 2.4 Å"], "other_endings": [], "bonding": "shortest distance across 2.67 Å (Ag–Si, the film's atom first); contacts within 1.17 times their covalent radii and 0.7 Å of both atoms' shortest: Ag–Si 5.1 per nm² at 2.67 Å, Ca–Si 5.1 per nm² at 2.80 Å, Ag–Ti 2.5 per nm² at 3.04 Å, Ca–Ti 5.1 per nm² at 3.33–3.35 Å", "structure": {"cell_A": [[-2.399, 4.131, 0.0], [-7.114, -4.131, 0.0], [0.0, 0.0, 40.32]], "symbols": "Ti Si Si Ti Si Si Ti Si Si Ti Si Si Ti Si Si Ti Si Si Ti Si Si Ti Si Si Ti Si Si Ti Si Si Ti Si Si Ti Si Si Ca Ag Ag Ca Ca Ag Ag Ca Ca Ag Ag Ca Ca Ag Ag Ca Ca Ag Ag Ca Ca Ag Ag Ca", "substrate_atoms": 36, "positions_from_the_learned_potential_A": [[-0.0, -0.0, 6.69], [-2.38, 1.49, 6.71], [-7.14, -1.49, 6.72], [-2.38, -0.0, 8.79], [-2.42, 2.75, 8.82], [-7.09, -2.76, 8.82], [-1.2, 2.07, 10.93], [-5.92, -0.66, 10.93], [-3.6, 0.66, 10.93], [-5.93, -2.07, 13.01], [-1.23, 0.68, 13.04], [-8.3, -0.66, 13.02], [-2.4, 4.1, 15.13], [-2.34, 1.39, 15.19], [-7.14, -1.34, 15.11], [-7.14, -0.0, 17.32], [-2.35, 2.72, 17.38], [-7.11, -2.67, 17.09], [-4.76, -0.0, 6.69], [-4.73, -2.64, 6.71], [-4.78, 2.64, 6.72], [-7.14, -0.0, 8.79], [-4.78, -1.38, 8.82], [-4.74, 1.38, 8.82], [-3.56, -2.07, 10.93], [-1.16, -0.66, 10.93], [-8.35, 0.66, 10.93], [-3.58, 2.07, 13.04], [-5.97, 0.66, 13.02], [-3.52, -0.67, 13.05], [-4.75, 0.03, 15.13], [-7.12, 1.34, 15.12], [-2.41, -1.4, 15.19], [-2.37, -0.0, 17.27], [-4.76, -1.47, 17.1], [-4.8, 1.4, 17.4], [-8.88, -0.98, 33.63], [-5.9, -2.02, 32.89], [-7.1, 0.05, 31.32], [-7.68, -3.05, 30.58], [-7.1, 0.05, 28.2], [-7.68, -3.05, 27.43], [-5.32, 1.09, 25.85], [-5.9, -2.01, 25.08], [-1.86, 3.1, 22.68], [-5.91, -2.02, 22.1], [-7.11, 0.05, 20.4], [-4.19, -1.05, 19.8], [-5.32, 1.08, 33.63], [-2.34, 0.05, 32.89], [-3.54, 2.12, 31.32], [-4.12, -0.98, 30.58], [-3.54, 2.12, 28.2], [-4.12, -0.98, 27.43], [-8.88, -0.98, 25.85], [-2.34, 0.05, 25.08], [-5.24, 1.12, 22.68], [-2.35, 0.04, 21.91], [-3.57, 2.12, 19.68], [-7.65, -2.97, 19.8]], "relaxed_positions_A": [[-0.0, -0.0, 6.69], [-2.38, 1.49, 6.71], [-7.14, -1.49, 6.72], [-2.38, -0.0, 8.79], [-2.42, 2.75, 8.82], [-7.09, -2.76, 8.82], [-1.2, 2.07, 10.93], [-5.92, -0.66, 10.93], [-3.6, 0.66, 10.93], [-5.93, -2.07, 13.04], [-1.23, 0.68, 13.06], [-8.31, -0.67, 13.03], [-2.41, 4.1, 15.17], [-2.36, 1.41, 15.2], [-7.15, -1.35, 15.15], [-7.13, 0.0, 17.42], [-2.43, 2.7, 17.48], [-7.1, -2.67, 17.14], [-4.76, -0.0, 6.69], [-4.73, -2.64, 6.71], [-4.78, 2.64, 6.72], [-7.14, -0.0, 8.79], [-4.78, -1.38, 8.82], [-4.74, 1.38, 8.82], [-3.56, -2.07, 10.93], [-1.16, -0.66, 10.93], [-8.35, 0.66, 10.93], [-3.58, 2.07, 13.05], [-5.95, 0.67, 13.03], [-3.53, -0.67, 13.06], [-4.74, 0.03, 15.17], [-7.12, 1.35, 15.16], [-2.4, -1.41, 15.2], [-2.38, 0.01, 17.28], [-4.77, -1.47, 17.15], [-4.72, 1.45, 17.49], [-8.9, -0.99, 33.68], [-5.92, -2.03, 32.94], [-7.11, 0.04, 31.37], [-7.7, -3.06, 30.63], [-7.12, 0.04, 28.25], [-7.7, -3.06, 27.49], [-5.34, 1.07, 25.9], [-5.92, -2.03, 25.14], [-1.89, 3.08, 22.72], [-5.92, -2.03, 22.13], [-7.12, 0.03, 20.46], [-4.18, -1.06, 19.86], [-5.34, 1.07, 33.68], [-2.36, 0.04, 32.94], [-3.56, 2.1, 31.37], [-4.14, -1.0, 30.63], [-3.56, 2.11, 28.25], [-4.14, -0.99, 27.49], [-8.89, -0.99, 25.9], [-2.36, 0.04, 25.14], [-5.23, 1.12, 22.72], [-2.37, 0.03, 21.97], [-3.57, 2.1, 19.81], [-7.67, -3.01, 19.86]], "largest_force_eV_per_A": 0.033}, "run_times": ["structure search with the learned potential PET-MAD and D3 (60 atoms): 140 s on 16 vCPUs (AMD EPYC).", "r²SCAN+rVV10 relaxation of a slab in our DFT code, 3 runs (24 to 60 atoms): 24 to 106 s each on 16 vCPUs (AMD EPYC, Intel Xeon).", "r²SCAN+rVV10 single point of a slab in our DFT code, 3 runs (24 to 60 atoms): 20 to 123 s each on 16 vCPUs (AMD EPYC, Intel Xeon)."]}